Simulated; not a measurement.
{"material": "amorphous Al₆₈Ti₁₉Ba₁₃ oxide", "nominal_atomic_percent": {"Al": 26.88, "Ba": 5.14, "O": 60.47, "Ti": 7.51}, "how_its_cells_were_made": "The learned potential PET-MAD-S 1.6 cooled 6 melts of about 98 atoms (starting temperature 3000 to 3700 K) at 65 to 80 K/ps, with its pressure corrected to DFT's, to 45% of their starting temperature, and then to 300 K in a few ps. VASP, in r²SCAN+rVV10 without spin, then relaxed each glass's atoms and volume at 0 K. Springs kept the hot anions from pairing. So fast a quench leaves more disorder than a real glass has, and the composition may really crystallise or unmix.", "cell": "Number 1 of 6. One cell's values scatter about the glass's.", "atoms_in_the_cell": {"Al": 26, "Ba": 5, "O": 58, "Ti": 7}, "structure": {"method": "A learned potential's quench, last relaxed in r²SCAN+rVV10 by our DFT code.", "cubic_cell_side_angstrom": 10.647, "positions_angstrom": {"Al": [[9.07, 3.24, 2.02], [7.88, 3.18, 6.2], [2.35, 3.63, 6.04], [3.35, 6.16, 7.92], [6.78, 5.72, 5.83], [0.81, 3.57, 3.48], [0.8, 5.1, 8.84], [6.26, 0.59, 4.97], [10.1, 4.74, 6.07], [1.55, 0.03, 8.49], [8.96, 5.76, 3.75], [0.98, 7.04, 4.07], [5.54, 3.94, 8.27], [3.72, 5.62, 4.66], [1.49, 8.07, 9.49], [9.98, 2.28, 8.35], [6.35, 6.65, 3.18], [7.45, 2.58, 10.21], [0.32, 1.0, 1.87], [7.12, 7.84, 0.35], [7.98, 8.66, 5.02], [1.0, 3.71, 0.48], [4.49, 9.25, 9.41], [5.93, 6.96, 8.64], [2.75, 3.06, 8.85], [10.42, 6.79, 0.92]], "Ba": [[0.46, 0.29, 5.4], [3.86, 2.32, 2.6], [4.16, 8.72, 5.82], [3.33, 5.99, 1.01], [7.65, 10.27, 8.07]], "O": [[3.42, 3.91, 4.69], [4.87, 10.55, 8.27], [6.2, 3.66, 9.82], [6.71, 9.66, 5.58], [8.35, 2.0, 8.89], [8.97, 7.82, 0.73], [2.61, 3.86, 10.37], [1.77, 4.06, 2.11], [2.39, 9.55, 9.68], [0.85, 4.04, 5.2], [2.58, 6.52, 3.6], [10.4, 7.07, 2.7], [2.01, 6.46, 9.07], [7.66, 5.5, 2.52], [6.57, 4.17, 6.87], [3.46, 10.13, 2.66], [10.27, 6.26, 5.02], [8.83, 9.45, 3.67], [4.2, 9.08, 0.59], [4.29, 2.81, 7.9], [0.77, 1.81, 3.4], [1.11, 7.96, 0.57], [4.65, 0.86, 5.57], [0.4, 8.5, 8.22], [2.24, 4.42, 7.69], [6.84, 1.24, 0.5], [8.33, 4.74, 5.29], [7.44, 1.63, 5.68], [4.8, 5.47, 8.61], [0.24, 5.37, 0.04], [5.98, 6.9, 1.43], [3.31, 6.3, 6.21], [4.18, 7.78, 8.43], [5.24, 4.36, 1.59], [6.03, 0.37, 3.17], [2.54, 1.37, 8.93], [7.03, 6.27, 9.96], [10.43, 2.54, 1.09], [5.32, 8.16, 3.49], [0.75, 9.75, 2.51], [8.27, 1.94, 2.83], [6.96, 9.34, 1.45], [2.23, 1.96, 6.36], [6.28, 8.58, 9.56], [9.89, 4.33, 3.11], [2.46, 10.22, 7.04], [9.43, 0.06, 1.33], [10.45, 5.8, 7.5], [9.55, 3.19, 6.85], [5.5, 5.74, 4.5], [6.6, 6.98, 7.01], [8.14, 3.78, 0.67], [1.84, 0.76, 0.92], [9.14, 8.64, 6.34], [1.09, 8.25, 5.37], [7.7, 7.04, 4.42], [10.6, 0.66, 8.11], [0.4, 3.38, 9.2]], "Ti": [[10.58, 7.64, 6.68], [6.66, 5.02, 0.79], [5.19, 9.41, 2.26], [2.35, 9.75, 1.21], [7.56, 0.54, 1.94], [3.73, 1.03, 7.17], [9.7, 9.07, 2.16]]}}, "density": {"method": "The volume that VASP's r²SCAN+rVV10 gave after the learned potential's quench.", "known_error": "It was 4% from the measured density (root mean square) in 45 oxide glasses and dense films.", "g_per_cm3": 3.65}, "thermal_conductivity": {"method": "Calculated by the harmonic theory of Allen and Feldman, in r²SCAN+rVV10 without spin, by our plane-wave PAW DFT code. That relaxed the cell's atoms again at its volume, to 0.003 eV/Å, and found its force constants by perturbation theory, at 500 eV and Γ. They were interpolated to 4×4×4 wavevectors, with the long-ranged forces of the Born charges. A mode's diffusivity sums its couplings to the others by the heat flux, and we gave that sum's delta function a Gaussian's standard deviation of 1.4 meV, which is four spacings of the lower half of the modes. The modes have Bose–Einstein statistics, and the structure is frozen at every temperature. Anharmonicity, the long free paths of sound waves, any electrons' heat and a film's interfaces are left out.", "known_error": "It usually reads low, and it failed its check on films. For about 55 bulk oxide glasses at room temperature, it gave a median 0.8 of the measured value, and 0.65 to 1.1 for eight in ten. About a quarter of those were measured as diffusivities, which we multiplied by our own heat capacities. For 19 oxide and nitride films the median was 0.8 too, but that range was 0.5 to 1.6, and it predicted the changes between one laboratory's films no better than assuming none. In–Zn and In–Ga–Zn oxides read 0.45 to 0.75, and no oxide of Hf or Zr could be checked. Other temperatures are nearly unchecked, and the cold values can be much lower still, as Si₃N₄'s was at 100 K.", "at_300_k_w_per_m_k": 1.01, "along_x_y_and_z_at_300_k_w_per_m_k": [1.0, 0.996, 1.04], "by_temperature_w_per_m_k": {"100 K": 0.424, "150 K": 0.638, "200 K": 0.801, "250 K": 0.922, "300 K": 1.01, "400 K": 1.13, "500 K": 1.2, "600 K": 1.24}}, "dielectric_response": {"method": "Perturbation theory in r²SCAN+rVV10 by our DFT code, on a shifted 2×2×2 mesh, with the ions' part from the harmonic modes at Γ. One soft mode can dominate that part in a cell.", "known_error": "These weren't themselves checked against measurements. In 356 oxide cells both constants were a median 2% above those of a method in VASP, whose static constant erred by about 25% against measured oxides. That one was 1.6 to 1.8 times too high for five of nine films with much La or Zr, and only 0.4 to 0.6 of the four highest measured constants, those of Nb₂O₅, SrTa₂O₆, LaLuO₃ and a bismuth borate.", "electronic_dielectric_constant": 3.2, "static_dielectric_constant": 11.2, "mean_born_charges_e": {"Al": 2.79, "Ba": 2.69, "O": -1.97, "Ti": 4.04}}, "run_times": ["r²SCAN+rVV10 relaxation, perturbation theory with a field and Allen–Feldman sums in our DFT code (96 atoms): 371 s on 16 vCPUs (AMD EPYC)."]}